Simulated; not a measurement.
{"formula": "TmFeO3", "space_group": "Pnma", "property": "the electronic and static permittivities, Born charges and optical vibrations at Γ", "method": {"name": "the dielectric response, starting from the crystal as relaxed in PBE0", "program": "our DFT code", "run_in": "PBE0", "as_run": ["Our DFT code calculated the response to a field and the vibrations at Γ by perturbation theory in PBE0, for the relaxed crystal, in its magnetic order. The force constants come from a coarser k-mesh than usual, on which soft polar vibrations come out too soft."], "by_quantity": ["birefringence: PBE0, of the electrons alone, at long wavelengths; in size", "refractive index: PBE0, of the electrons alone, at long wavelengths"], "in_general": "Perturbation theory gives the electronic permittivity and, except in most magnets, the Born charges. Where it can't take the ground state's functional, another stands in. Harmonic vibrations give the ions' part. Against measurements, r²SCAN's electronic permittivity was typically 5% off (HSE06's 2%), at worst 31% high or 66% low, and the top frequency 3%. Across 120 crystals, r²SCAN's static permittivity was typically 4% off below 20, and 21% above. Our DFT code gives the electrons' response and force constants. A repeat uses VASP. Our own scripts take slopes where runs give only forces or Berry phases, impose symmetry and sum rules, find the modes, and apply Gonze and Lee's formulas.", "caveats": ["Our PAW files hold the 4f electrons of Tm in the core, as those of a trivalent ion, so its 4f moments and levels are left out unless a method treats that shell by name."]}, "notes": ["Our DFT code calculated the response to a field and the vibrations at Γ by perturbation theory in PBE0, for the relaxed crystal, in its magnetic order. The force constants come from a coarser k-mesh than usual, on which soft polar vibrations come out too soft."], "structure": {"cell": {"a": 5.542, "b": 7.564, "c": 5.205}, "sites": [["Tm", "4c", 0.0712, 0.25, 0.4788], ["Fe", "4a", 0, 0, 0], ["O", "4c", 0.4537, 0.25, 0.6211], ["O", "8d", 0.1936, 0.562, 0.6909]], "relaxed_in": "PBE0", "starting_structure": "a measured one from the Crystallography Open Database"}, "values": {"electronic_permittivity": 4.89, "static_permittivity": 26.0, "refractive_index": 2.212, "birefringence": 0.057, "lowest_optical_vibration_at_Γ_in_cm⁻¹": 73, "highest_vibration_at_Γ_without_the_longitudinal_shift_in_cm⁻¹": 673, "highest_vibration_at_Γ_with_the_longitudinal_shift_in_cm⁻¹": 674}, "notes_on_the_results": {"notes": ["Electronic permittivity ε∞, with the ions held: 5.02 along a, 4.77 along b and 4.90 along c, with a mean of 4.89. Well below the gap and above the vibrations, the mean gives a refractive index of 2.212, and the birefringence is 0.057.", "Born charges in e, as means over directions: Tm +3.77, Fe +3.98, O1 −2.59 (principal values −3.14, −2.73 and −1.90), O2 −2.58 (principal values −3.33, −2.32 and −2.10).", "Static permittivity, with the ions free and the cell held: 22.9 along a, 30.0 along b and 25.0 along c, with a mean of 26.0. Of the 21.1 that the ions add to the mean, 4.59 comes from the vibration at 139 cm⁻¹ (kinetic energy 60% O, 25% Tm and 15% Fe), 2.86 from that at 318 cm⁻¹ (52% Fe and 46% O) and 2.44 from that at 252 cm⁻¹ (73% Fe and 25% O). The lowest vibration that adds 0.1 or more is at 113 cm⁻¹ (81% Tm and 17% Fe), and adds 0.17. The polar vibrations' mean frequency, weighted by what each adds and taken over inverse squares, is 207 cm⁻¹.", "Optical vibrations at Γ, without the longitudinal shift, run from 73 to 673 cm⁻¹, and number 57. The lowest one's kinetic energy is 78% Tm and 14% O, and the highest one's 100% O. With the field that a long polar wave brings, the highest frequency in any direction is 674 cm⁻¹, and that vibration's kinetic energy is 81% O and 15% Fe."]}, "run_times": {"this_calculation": ["Our DFT code, PBE0 DFPT Γ-point phonons with their ground state (20 atoms, 24 k-points, spin-polarised): 34 min on 32 vCPUs (AMD EPYC).", "Our DFT code, PBE0 single point (20 atoms, 24 k-points, spin-polarised): 2.0 min on 16 vCPUs (AMD EPYC).", "Our DFT code, PBE0 DFPT permittivity and Born charges with their ground state (20 atoms, 24 k-points, spin-polarised): 7.6 min on 32 vCPUs (AMD EPYC).", "Together these used 23 vCPU-hours."]}}